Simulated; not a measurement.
{"formula": "KLi2SrH5", "space_group": "P4/mmm", "property": "Bader charges", "method": {"name": "r²SCAN, with Bader's analysis of the density", "program": "our DFT code", "known_error": "In our tests on over 100 crystals, our DFT code's and VASP's mean charges of an element differed by 0.01 e in the median, and by about 0.3 e at most, in perchlorates, where our DFT code's match a calculation with all the electrons."}, "notes": ["A Bader charge is not an oxidation state: in a salt it's usually smaller, and in an alloy it also counts how the atoms share the space.", "Our own script averages the atoms' charges, and gives any maximum of the density on a bond between two like atoms of a non-metal or metalloid to those atoms.", "The remaining notes are on the crystal's structure and ground state.", "The gap in r²SCAN is typically 20 to 30% too narrow, by our tests."], "structure": {"cell": {"a": 3.999, "c": 7.779}, "sites": [["K", "1a", 0, 0, 0], ["Li", "2h", 0.5, 0.5, 0.2334], ["Sr", "1b", 0, 0, 0.5], ["H", "1c", 0.5, 0.5, 0], ["H", "4i", 0, 0.5, 0.3048]], "relaxed_in": "r²SCAN", "starting_structure": "a calculated one from the Alexandria database"}, "values": {"mean_charges_e": {"K": 0.8, "Li": 0.87, "Sr": 1.49, "H": -0.81}, "mean_basin_volumes_Å3": {"K": 21.0, "Li": 3.9, "Sr": 19.1, "H": 15.3}}, "ground_state": {"method": "r²SCAN", "program": "our DFT code", "energy_above_hull_meV_per_atom": 38, "magnetic_order": "none"}, "run_times": {"this_property": ["Our DFT code, r²SCAN single point with Bader charges (9 atoms, 294 k-points): 4 s on 4 vCPUs (Intel Xeon)."]}}